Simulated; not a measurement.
{"formula": "Li2BeH4", "space_group": "I-42m", "property": "Bader charges", "method": {"name": "r²SCAN, with Bader's analysis of the density", "program": "our DFT code", "known_error": "In our tests on over 100 crystals, our DFT code's and VASP's mean charges of an element differed by 0.01 e in the median, and by about 0.3 e at most, in perchlorates, where our DFT code's match a calculation with all the electrons."}, "notes": ["A Bader charge is not an oxidation state: in a salt it's usually smaller, and in an alloy it also counts how the atoms share the space.", "Our own script averages the atoms' charges, and gives any maximum of the density on a bond between two like atoms of a non-metal or metalloid to those atoms.", "The remaining notes are on the crystal's structure and ground state.", "The gap in r²SCAN is typically 20 to 30% too narrow, by our tests."], "values": {"mean_charges_e": {"Li": 0.89, "Be": 1.62, "H": -0.85}, "mean_basin_volumes_Å3": {"Li": 3.7, "Be": 2.1, "H": 14.0}}, "structure": {"cell": {"a": 4.488, "c": 6.502}, "sites": [["Li", "4d", 0, 0.5, 0.25], ["Be", "2a", 0, 0, 0], ["H", "8i", 0.1885, 0.1885, 0.1188]], "relaxed_in": "r²SCAN", "starting_structure": "a calculated one from the Alexandria database"}, "ground_state": {"method": "r²SCAN", "program": "our DFT code", "energy_above_hull_meV_per_atom": 12, "magnetic_order": "none"}, "notes_on_the_results": {"notes": ["The remaining notes are on the crystal's structure and ground state.", "The crystal lies 12 meV per atom above another structure of this formula, a measured one (COD 4311660) in space group P2_1/c."]}, "run_times": {"this_property": ["Our DFT code, r²SCAN single point with Bader charges (7 atoms, 600 k-points): 9 s on 4 vCPUs (Intel Xeon)."]}}